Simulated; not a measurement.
{"formula": "Sc5Au4In", "space_group": "P4/mmm", "property": "Bader charges", "method": {"name": "r²SCAN, with Bader's analysis of the density", "program": "our DFT code", "known_error": "In our tests on over 100 crystals, our DFT code's and VASP's mean charges of an element differed by 0.01 e in the median, and by about 0.3 e at most, in perchlorates, where our DFT code's match a calculation with all the electrons."}, "notes": ["Sites are numbered by element in the order of the structure's list, and are given only where an element's atoms differ by 0.05 e or more.", "A Bader charge is not an oxidation state: in a salt it's usually smaller, and in an alloy it also counts how the atoms share the space.", "Our own script averages the atoms' charges, and gives any maximum of the density on a bond between two like atoms of a non-metal or metalloid to those atoms.", "Electrons between the atoms, as in an electride, count as an atom's unless the density has a maximum there.", "The values leave out spin–orbit coupling."], "structure": {"cell": {"a": 3.379, "c": 17.515}, "sites": [["Sc", "1a", 0, 0, 0], ["Sc", "2g", 0, 0, 0.1938], ["Sc", "2g", 0, 0, 0.3867], ["Au", "2h", 0.5, 0.5, 0.0961], ["Au", "2h", 0.5, 0.5, 0.2922], ["In", "1d", 0.5, 0.5, 0.5]], "relaxed_in": "r²SCAN", "starting_structure": "a calculated one from the Alexandria database"}, "values": {"mean_charges_e": {"Sc": 1.6, "Au": -1.7, "In": -1.24}, "charges_of_unlike_sites_e": {"Sc1": 1.66, "Sc2": 1.66, "Sc3": 1.52}, "mean_basin_volumes_Å3": {"Sc": 11.4, "Au": 28.1, "In": 30.6}}, "ground_state": {"method": "r²SCAN", "program": "our DFT code", "energy_above_hull_meV_per_atom": 13, "magnetic_order": "none"}, "run_times": {"this_property": ["Our DFT code, r²SCAN single point with Bader charges (10 atoms, 484 k-points): 23 s on 4 vCPUs (AMD EPYC)."]}}